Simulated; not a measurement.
{"formula": "CaFe3Ti4O12", "space_group": "Im-3", "property": "effective masses", "method": {"name": "r²SCAN+U without spin–orbit coupling or phonons, as the bare bands' conductivity masses, averaged over each edge's carriers at 300 K", "program": "The DFT code and BoltzTraP2 26.3.1"}, "notes": ["The distance to the next band is the least at one k-point, among the states within 0.1 eV of the edge.", "A density-of-states mass is that of one band with both spins which would hold as many carriers.", "The moments are held in their order, which a real crystal may have lost at 300 K. Another order, even of nearly the same energy, can halve or double a heavy mass.", "These masses can depend strongly on the U, and with the same U two codes differed by a quarter in one of our tests. Real carriers in such a crystal may hop as small polarons, which are left out.", "The remaining notes are on the crystal's structure and ground state.", "The measured crystal that matches it was made under high pressure, and may be only metastable at normal pressure.", "In our tests on oxides, the gap in r²SCAN with a U missed measured ones by 0.5 eV on average, and was about as often too wide as too narrow.", "r²SCAN+U can choose the wrong magnetic order, or give one to a crystal that really has none."], "caution": "Some of these results are doubtful; see the notes after them.", "values": {"electron_mass_mₑ": 1.1, "electron_density_of_states_mass_mₑ": 1.0, "effective_density_of_conduction_states_at_300_K_per_cm3": 2.5e+19, "conduction_bottom_at": "H", "distance_to_the_next_conduction_band_of_its_spin_eV": 0.0, "distance_to_the_conduction_bottom_of_the_other_spin_eV": 0.05, "hole_mass_mₑ": 4.0, "hole_density_of_states_mass_mₑ": 4.6, "effective_density_of_valence_states_at_300_K_per_cm3": 2.5e+20, "valence_top_at": "H", "distance_to_the_next_valence_band_of_its_spin_eV": 0.0, "distance_to_the_valence_top_of_the_other_spin_eV": 0.27}, "structure": {"cell": {"a": 7.48}, "sites": [["Ca", "2a", 0, 0, 0], ["Fe", "6b", 0, 0.5, 0.5], ["Ti", "8c", 0.25, 0.25, 0.25], ["O", "24g", 0, 0.1883, 0.2985]], "relaxed_in": "r²SCAN+U (U = 2.5 eV on Fe and 1.4 eV on Ti)", "starting_structure": "a measured one from the Crystallography Open Database"}, "ground_state": {"method": "r²SCAN+U", "program": "dft", "energy_above_hull_meV_per_atom": 29, "magnetic_order": "ferromagnetic", "kind_of_order_is_decided_in_this_method": false}, "notes_on_the_results": {"notes": ["Three bands of one spin meet at the valence top.", "The remaining notes are on the crystal's structure and ground state.", "The magnetic order is undecided, since the lowest states are too close to rank with confidence.", "The gap depends on the order: in r²SCAN+U and on the same k-points, another state, with opposed spins and no net moment, has a gap that is 0.12 eV wider."], "on_the_method": {"known_error": "We have no test on magnets or on bands as narrow as its holes', whose masses depend strongly on the functional and the U, and whose real carriers often hop as small polarons."}}, "run_times": {"this_property": ["r²SCAN+U single point with band energies, 5 runs (20 atoms, 6×6×6 k-mesh, spin-polarised): from 13 s (bands at 23 k-points) to 48 s (bands at 320 k-points) on 16 vCPUs (AMD EPYC), summing to 2.8 min.", "BoltzTraP2, band interpolation and Boltzmann transport (20 atoms, 12 bands, 312 irreducible k-points): 8 s on 4 vCPUs (AMD EPYC).", "Together these used 46 vCPU-minutes."]}}